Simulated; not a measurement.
{"formula": "TlCdZrF7", "space_group": "Cmcm", "property": "electric field gradients and quadrupole couplings", "method": {"name": "r²SCAN", "program": "dft", "known_error": "In our tests on 74 crystals, 83 quadrupole couplings of various elements lay typically 10% from the measured ones, and within 25% four times in five, though small ones can be far off."}, "notes": ["The gradients are for atoms at rest. Vzz is the tensor's principal value of largest size. A coupling is the size of eQVzz/h, for the isotope's tabulated quadrupole moment Q (Stone, IAEA, INDC(NDS)-0833, 2021). A site's number counts its element's sites in the structure's order.", "Spin–orbit coupling is left out, which can move the gradients at and beside Tl. In our tests it moved some heavy elements' by next to nothing, and Bi's in Bi₂Se₃ by over half.", "We haven't compared a gradient at Tl with measurement, so the known error doesn't cover it.", "The remaining notes are on the crystal's structure and ground state.", "The gap of a halide in r²SCAN is typically 25 to 35% too narrow, by our tests.", "With spin–orbit coupling a gap in r²SCAN is usually too narrow, so it needn't be nearer the real one than the gap without."], "caution": "Some of these results are doubtful; see the notes after them.", "values": {"sites": {"Tl": {"Vzz_1e21_V_per_m2": -6.35, "asymmetry": 0.68}, "Cd": {"Vzz_1e21_V_per_m2": 3.83, "asymmetry": 0.98}, "Zr": {"Vzz_1e21_V_per_m2": -2.35, "asymmetry": 0.38, "Vzz_axis": "along b (towards a neighbouring F)", "isotope": "91Zr", "quadrupole_coupling_size_MHz": 9.98, "highest_NQR_line_MHz": 2.91}, "F1": {"Vzz_1e21_V_per_m2": 8.47, "asymmetry": 0.73}, "F2": {"Vzz_1e21_V_per_m2": 5.96, "asymmetry": 0.07}, "F3": {"Vzz_1e21_V_per_m2": 4.37, "asymmetry": 0.17}, "F4": {"Vzz_1e21_V_per_m2": 4.36, "asymmetry": 0.4}}}, "structure": {"cell": {"a": 6.835, "b": 11.073, "c": 8.512}, "sites": [["Tl", "4a", 0, 0, 0], ["Cd", "4c", 0, 0.3077, 0.25], ["Zr", "4c", 0, 0.693, 0.25], ["F", "4c", 0, 0.5094, 0.25], ["F", "8f", 0, 0.2962, 0.5132], ["F", "8g", 0.1774, 0.8493, 0.25], ["F", "8g", 0.2043, 0.1413, 0.25]], "relaxed_in": "r²SCAN", "starting_structure": "a calculated one from the Materials Project"}, "ground_state": {"method": "r²SCAN", "program": "dft", "energy_above_hull_meV_per_atom": 2, "magnetic_order": "none"}, "notes_on_the_results": {"notes": ["Where the asymmetry is near 1, Vzz's sign and axis say little."]}, "run_times": {"this_property": ["r²SCAN single point with electric field gradients (20 atoms, 144 k-points): 22 s on 4 vCPUs (AMD EPYC)."]}}